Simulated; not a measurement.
{"formula": "HfV6Sn4", "space_group": "R-3m", "property": "Mössbauer parameters", "of": {"nucleus": "119Sn"}, "method": {"name": "r²SCAN", "program": "dft", "known_error": "In our tests its isomer shifts missed 27 measured ones by 0.12 mm/s on average, and its splittings were typically a quarter off, and too large for tin(II)."}, "notes": ["The parameters are for atoms at rest. Velocities are for the γ ray of 23.87 keV. The splitting has the sign of eQVzz, for the excited level's tabulated quadrupole moment Q of −132 mb (Stone, IAEA, INDC(NDS)-0833, 2021). A site's number counts its element's sites in the structure's order.", "The hyperfine field rests on the calculated magnetic order, leaves out its orbital and dipolar parts, and isn't given as a value. At Sb in Pd₂MnSb it was 15% too large (Phys. Rev. C 13, OSTI 7362589).", "The isomer shift is against CaSnO₃ or SnO₂, from the density at the nucleus by a straight line that is fitted to the measured shifts of 27 sites. How well it ranks similar crystals hasn't been tested.", "Spin–orbit coupling is left out, which can move the gradients at and beside Hf and Sn. In our tests it moved some heavy elements' by next to nothing, and Bi's in Bi₂Se₃ by over half.", "The gradients are those of the magnetic state, whose order, uneven filling of the orbitals or slight distortion can give a site a gradient or an asymmetry that the structure's symmetry forbids.", "The remaining notes are on the crystal's structure and ground state.", "r²SCAN can give a metal moments that are too large, or that the real one lacks, and can choose the wrong order."], "caution": "The crystal's structure or ground state is in some doubt; see the notes after the results.", "values": {"sites": {"Sn1": {"isomer_shift_mm_per_s": 1.56, "quadrupole_splitting_mm_per_s": 0.57, "Vzz_1e21_V_per_m2": -6.86, "asymmetry": 0.02, "Vzz_axis": "along c (towards a neighbouring Hf)", "contact_hyperfine_field_T": null}, "Sn2": {"isomer_shift_mm_per_s": 1.67, "quadrupole_splitting_mm_per_s": 1.61, "Vzz_1e21_V_per_m2": -19.5, "asymmetry": 0.02, "Vzz_axis": "along c", "contact_hyperfine_field_T": null}}, "mean_isomer_shift_mm_per_s": 1.61}, "structure": {"cell": {"a": 5.494, "c": 21.807}, "sites": [["Hf", "3a", 0, 0, 0], ["V", "18h", 0.1531, 0.8469, 0.4389], ["Sn", "6c", 0, 0, 0.1298], ["Sn", "6c", 0, 0, 0.3296]], "relaxed_in": "r²SCAN", "starting_structure": "a calculated one from the Open Quantum Materials Database"}, "ground_state": {"method": "r²SCAN", "program": "dft", "energy_above_hull_meV_per_atom": 55, "magnetic_order": "ferrimagnetic", "kind_of_order_is_decided_in_this_method": false}, "notes_on_the_results": {"notes": ["At Sn1 the calculation gives a contact hyperfine field of −0.9 T, counted as positive along the crystal's net spin moment.", "At Sn2 the calculation gives a contact hyperfine field of −2.1 T, counted as positive along the crystal's net spin moment.", "By Löwdin's projections, Sn1's valence shell holds 1.35 s and 3.29 p electrons, of which the p orbital along the axis of Vzz holds 1.14 electrons, and the two across it 1.07 each on average; Sn2's valence shell holds 1.37 s and 3.14 p electrons, of which the p orbital along the axis of Vzz holds 1.18 electrons, and the two across it 0.98 each on average. These counts move charge from anions to cations, so they compare only between sites with like neighbours, and to about 0.03 electron. In our tests an imbalance of under 0.2 electron followed the gradient poorly. In a few test crystals an s electron was worth about +3.6 mm/s of shift, and a p electron −0.4.", "The remaining notes are on the crystal's structure and ground state.", "The magnetic order is undecided, since the lowest states are too close to rank with confidence.", "In its magnetic order, a distortion strains the crystal by up to 0.4% and shifts atoms by up to 0.03 Å, which is averaged out in the structure that is given."]}, "run_times": {"this_property": ["r²SCAN single point with electric field gradients, 2 runs (11 atoms, spin-polarised): 89 s (486 k-points) and 2.9 min (1,152 k-points) on 16 vCPUs (AMD EPYC).", "r²SCAN single point (11 atoms, 486 k-points, spin-polarised): 2.1 min on 16 vCPUs (AMD EPYC).", "Together these used 1.7 vCPU-hours."]}}